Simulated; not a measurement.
{"formula": "CoPa6Br15", "space_group": "Im-3m", "property": "orbital make-up of the electronic states", "method": {"name": "r²SCAN+U+rVV10 (U = 2.3 eV on Co), with Löwdin's projections of the states", "program": "our DFT code", "known_error": "In our tests on eleven compounds of Cr to Ni, VASP's U, which acts on other orbitals than our DFT code's, gave the d states 1 to 9 points more of the valence edge, in one made the lowest empty state another band's, and moved the d states' centre up by up to 0.4 eV and the anion's p down by up to 0.6 in the five where those were compared, while another choice of orbitals often changes a share by 10 to 60% of itself."}, "notes": ["Our DFT code projects the states on free atoms' orbitals, made orthogonal by Löwdin's method, and our own script averages over energy, so counts and shares are approximate.", "A shell's centre is the mean energy of the middle 80% of its filled states, over all its element's atoms, and its marks are the means around their 10% and 90% points. Its count includes its share of the bonds, so a formally empty shell has one too.", "Energies are from the valence-band top, and states are counted down to −12 eV, or −17 for Pa 6d and Br 4p. A shell may have gaps between its marks, so its centre is a mean and needn't be a level. Weight in a distant band can pull a mark far out, and the centre too.", "The U lowers the filled states of the shell that it acts on and raises the empty ones, so these figures depend on its size.", "In reality the 5f states of Pa are much changed by spin–orbit coupling and by correlation, which are left out, so their figures are only a rough guide.", "The shares of the highest filled and the lowest empty state are means over any states that are degenerate with them. Those within 0.3 eV can differ, since a flatter band nearby can outweigh that state.", "The rest of the states lies in shells that aren't named, such as most elements' outer s, or in no orbital, as between the atoms. Most metals' empty p shells aren't projected on, so their neighbours' counts and shares take in part of that weight.", "The d shell of Pa is wide enough to take in part of the neighbours' states, so its weight in the filled states can be too high.", "These states are calculated without spin–orbit coupling, which would split Br 4p, and could mix or swap the make-up of the band edges.", "The remaining notes are on the crystal's structure and ground state.", "Few compounds of Pa have been made, so a missing competing phase is likelier than usual.", "A partly filled 5f shell has several states in r²SCAN, and a calculation can end in one that is up to 0.1 eV per atom above the lowest, with another gap and another ranking of the magnetic orders.", "r²SCAN puts the filled 5f levels of protactinium too high and the empty ones too low, so the real gap may be much wider than r²SCAN's, as it was by 1.5 to 2 eV in our tests of three dioxides.", "The ground state's two gaps alone don't show whether spin–orbit coupling has inverted the bands.", "With spin–orbit coupling a gap in r²SCAN+U+rVV10 is usually too narrow, unless the bands are inverted, so it needn't be nearer the real one than the gap without.", "r²SCAN+U+rVV10 can choose the wrong magnetic order, or give one to a crystal that really has none."], "caution": "The crystal's structure or ground state is in some doubt; see the notes after the results.", "structure": {"cell": {"a": 11.312}, "sites": [["Co", "2a", 0, 0, 0], ["Pa", "12e", 0.2383, 0, 0], ["Br", "6b", 0, 0.5, 0.5], ["Br", "24h", 0, 0.2547, 0.2547]], "relaxed_in": "r²SCAN+U+rVV10 (U = 2.3 eV on Co)", "starting_structure": "a calculated one from the Alexandria database"}, "values": {"filled_shells": {"Co 3d": {"electrons_per_atom": 7.7, "centre_eV": -2.62, "lower_mark_eV": -2.8, "upper_mark_eV": -2.4}, "Pa 6d": {"electrons_per_atom": 2.4, "centre_eV": null, "lower_mark_eV": null, "upper_mark_eV": -0.3}, "Pa 5f": {"electrons_per_atom": 1.7, "centre_eV": -1.11, "lower_mark_eV": -4.1, "upper_mark_eV": -0.2}, "Br 4p": {"electrons_per_atom": 5.2, "centre_eV": -4.35, "lower_mark_eV": -5.4, "upper_mark_eV": -3.4}}, "shares_within_0.3_eV_of_the_valence_band_top_percent": {"Pa 5f": 64, "Pa 6d": 24, "Br 4p": 5, "Co 3d": 1, "the rest": 6}, "shares_within_0.3_eV_of_the_conduction_band_bottom_percent": {"Pa 5f": 84, "Pa 6d": 9, "Br 4p": 4, "Co 3d": 1, "the rest": 2}, "shares_of_the_highest_filled_state_percent": {"Pa 6d": 44, "Pa 5f": 35, "Br 4p": 12, "the rest": 9}, "shares_of_the_lowest_empty_state_percent": {"Pa 5f": 89, "Pa 6d": 7, "Br 4p": 3, "the rest": 1}}, "ground_state": {"method": "r²SCAN+U+rVV10", "program": "our DFT code", "energy_above_hull_meV_per_atom": 112, "magnetic_order": "antiferromagnetic", "kind_of_order_is_decided_in_this_method": false}, "notes_on_the_results": {"notes": ["Part of Pa 6d lies far down, among the s bands, which pull its lower mark down to −12.1 eV, and can pull its centre too, which comes out at −3.97 eV, so neither is given as a value.", "The remaining notes are on the crystal's structure and ground state.", "The lowest calculated mixture of competing phases rests on the fitted energy of Co, with which that metal's compounds are usually off by 0.1 eV for each of its atoms, and seldom by over 0.3. Alloys and other metal-rich compounds of Co are left out in r²SCAN+U+rVV10, and one of them might lower the mixture.", "The ground state's moments on protactinium are the spins alone, without the orbital moments that spin–orbit coupling brings. The real moments on protactinium, and their order, may be quite different, or they may vanish.", "The magnetic order is undecided, since a search that included doubled cells couldn't be completed, and an order in one may lie lower. Within the cell too, the runs disagree on how the lowest states rank.", "In its magnetic order, a distortion strains the crystal by up to 0.7% and shifts atoms by up to 0.03 Å, which is averaged out in the structure that is given."]}, "run_times": {"this_property": ["Our DFT code, r²SCAN+U+rVV10 single point with density of states (22 atoms, 4×4×4 k-mesh, 7×7×7 k-mesh for the density of states, spin-polarised): 10 min on 16 vCPUs (Intel Xeon)."]}}